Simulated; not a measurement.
{"material": "W(110) on WSi-ended W₅Si₃(110) (W₅Si₃ structure)", "family": "metal films on silicides and a germanide", "design": {"metal": "W(110)", "substrate": "W5Si3(110):WSi"}, "interface": "W(110) on WSi-ended W₅Si₃(110) (W₅Si₃ structure)", "metal_structure": "bcc", "model": "A clean film on a clean face, at 0 K. It is strained to a common cell with at least six of its atoms to a layer, and never to a smaller one or a multiple of that, even where the two lattices match, so it usually meets the face at many different sites. The work of adhesion is the work to part them, or twice the metal's surface energy if that is less. The contact angle follows from it by the Young–Dupré equation.", "method": "r²SCAN+rVV10 with PAW at 450 eV, in the DFT code. The learned potential PET-MAD searched for the face's reconstruction and the film's placing, and DFT relaxed the lowest that it found, with the ceramic's lower half held and the film's outer layers rigid. There is no dipole correction. Each material's crystal and surface energy, and an insulator's band edges, were calculated once beforehand, and aren't among this design's timed runs.", "check_against_measurements": {"summary": "No measurement of wetting was found for these crystals, so the values are unchecked. On insulating oxides and halides, the same method's changes were 0.73 J/m² off, against 0.84 for predicting none.", "properties": {}}, "warnings": ["This face's ending names its highest atoms, or an ionic crystal's highest cation, which needn't make up its whole outer plane."], "work_of_adhesion_J_per_m2": 5.18, "work_to_part_J_per_m2": 5.18, "work_to_part_before_sides_relax_J_per_m2": 5.84, "work_to_part_by_PET_MAD_J_per_m2": 4.48, "given_back_as_sides_relax_J_per_m2": {"film": 0.32, "ceramic": 0.35}, "contact_angle_degrees": 71, "metal_surface_energy_J_per_m2": 3.91, "ceramic_surface_energy_mean_of_both_faces_J_per_m2": 2.75, "first_layer_above_highest_ceramic_atom_angstrom": 2.03, "first_layer_to_nearest_ceramic_atom": {"W–W": {"least_angstrom": 2.47, "mean_angstrom": 2.77, "film_atoms": 14, "film_atoms_near_the_least": 8, "near_means_within_angstrom": 0.35}, "W–Si": {"least_angstrom": 2.4, "mean_angstrom": 3.2, "film_atoms": 14, "film_atoms_near_the_least": 4, "near_means_within_angstrom": 0.35}}, "in_the_top_angstrom_of_a_cell_of_the_bare_face": "1 Si and 2 W", "area_angstrom2": 100.4, "film_principal_strains": [0.0601, -0.0426], "angle_as_laid_between_film_shortest_in_plane_bond_and_face_shortest_repeat_degrees": 10.4, "k_mesh": [3, 3, 1], "crystals": ["W₅Si₃ is indexed in I4/mcm, with a = 9.601 Å, c = 4.930 Å, as DFT relaxed it. It started from the Materials Project's entry mp-31219, which PET-MAD relaxed first."], "structure_relaxed_by_PET_MAD": {"cell_angstrom": [[8.905, -4.634, 0.0], [3.857, 9.269, 0.0], [0.0, 0.0, 32.306]], "elements": ["W", "W", "W", "W", "W", "W", "Si", "Si", "Si", "W", "W", "W", "W", "W", "W", "Si", "Si", "Si", "Si", "Si", "Si", "W", "W", "W", "W", "W", "W", "W", "W", "W", "W", "W", "W", "Si", "Si", "Si", "W", "W", "W", "W", "W", "W", "Si", "Si", "Si", "Si", "Si", "Si", "W", "W", "W", "W", "W", "W", "Si", "Si", "Si", "W", "W", "W", "W", "W", "W", "Si", "Si", "Si", "Si", "Si", "Si", "W", "W", "W", "W", "W", "W", "W", "W", "W", "W", "W", "W", "Si", "Si", "Si", "W", "W", "W", "W", "W", "W", "Si", "Si", "Si", "Si", "Si", "Si", "W", "W", "W", "W", "W", "W", "W", "W", "W", "W", "W", "W", "W", "W", "W", "W", "W", "W", "W", "W", "W", "W", "W", "W", "W", "W", "W", "W", "W", "W", "W", "W", "W", "W", "W", "W", "W", "W", "W", "W", "W", "W", "W", "W", "W", "W", "W", "W", "W", "W", "W", "W", "W", "W", "W", "W"], "positions_angstrom": [[1.665, 0.504, 17.938], [9.188, 0.654, 17.923], [7.62, 5.471, 17.954], [4.188, 1.52, 17.98], [2.847, 6.338, 17.93], [6.429, -2.827, 17.947], [2.476, 3.72, 17.957], [9.41, 3.383, 17.954], [4.024, -1.15, 18.082], [4.792, 4.151, 17.183], [11.846, 4.294, 17.231], [6.367, -0.128, 17.364], [9.025, -1.976, 17.219], [7.162, 2.685, 17.196], [5.579, 7.113, 17.233], [0.947, 0.395, 15.623], [8.244, 0.312, 15.669], [6.579, 5.053, 15.666], [5.338, 1.86, 15.703], [3.668, 6.642, 15.638], [7.134, -2.726, 15.63], [2.735, 2.311, 15.679], [9.952, 2.316, 15.661], [4.542, -2.274, 15.727], [1.981, 4.652, 15.658], [9.184, 4.648, 15.708], [3.542, -0.032, 15.713], [9.032, -1.947, 14.297], [7.33, 2.669, 14.368], [5.668, 7.272, 14.336], [4.586, 4.263, 14.334], [11.791, 4.277, 14.3], [6.247, -0.33, 14.345], [2.359, 3.462, 13.384], [9.553, 3.49, 13.392], [4.032, -1.167, 13.404], [4.461, 1.616, 13.306], [2.787, 6.25, 13.274], [6.143, -3.001, 13.278], [1.92, 0.682, 13.275], [9.134, 0.708, 13.288], [7.466, 5.331, 13.301], [6.799, 1.162, 12.304], [5.122, 5.787, 12.298], [8.484, -3.474, 12.285], [5.963, 3.473, 12.302], [4.281, 8.104, 12.29], [7.637, -1.149, 12.293], [9.972, -1.624, 11.274], [8.289, 3.01, 11.274], [6.606, 7.644, 11.274], [3.631, 3.941, 11.274], [10.854, 3.941, 11.274], [5.314, -0.693, 11.274], [3.19, 1.159, 11.167], [10.413, 1.159, 11.167], [8.73, 5.793, 11.167], [5.439, 1.975, 10.247], [3.756, 6.61, 10.247], [7.122, -2.659, 10.247], [0.942, 0.342, 10.247], [8.164, 0.342, 10.247], [6.482, 4.976, 10.247], [9.106, -1.939, 8.897], [7.423, 2.696, 8.897], [5.74, 7.33, 8.897], [4.497, 4.256, 8.897], [11.72, 4.256, 8.897], [6.18, -0.378, 8.897], [10.831, 0.008, 8.89], [9.148, 4.643, 8.89], [3.608, 0.008, 8.89], [2.773, 2.309, 8.89], [9.996, 2.309, 8.89], [8.313, 6.943, 8.89], [0.983, 0.357, 7.539], [8.205, 0.357, 7.539], [6.522, 4.992, 7.539], [5.398, 1.96, 7.539], [3.715, 6.595, 7.539], [7.081, -2.674, 7.539], [3.19, 1.159, 6.473], [10.413, 1.159, 6.473], [8.73, 5.794, 6.473], [3.63, 3.94, 6.581], [10.852, 3.94, 6.581], [5.313, -0.694, 6.581], [9.974, -1.622, 6.581], [8.291, 3.012, 6.581], [6.608, 7.646, 6.581], [5.96, 3.476, 5.501], [4.277, 8.11, 5.501], [7.643, -1.159, 5.501], [6.803, 1.159, 5.5], [5.12, 5.793, 5.5], [8.486, -3.476, 5.5], [7.832, 1.559, 20.06], [10.657, 0.879, 20.183], [10.358, 3.61, 20.15], [9.569, 6.172, 20.301], [13.508, 0.351, 19.873], [13.087, 3.009, 19.958], [12.503, 5.624, 19.897], [11.985, 8.2, 19.961], [16.298, -0.483, 20.135], [15.783, 2.262, 20.167], [15.549, 4.92, 20.236], [11.003, -1.833, 20.147], [18.235, 4.222, 20.071], [14.04, -2.262, 20.149], [6.656, 0.592, 22.325], [9.443, -0.086, 22.328], [9.045, 2.559, 22.339], [8.537, 5.203, 22.419], [12.284, -0.725, 22.309], [11.866, 1.912, 22.324], [11.414, 4.578, 22.343], [10.945, 7.218, 22.343], [15.107, -1.389, 22.353], [14.628, 1.251, 22.324], [14.192, 3.908, 22.338], [13.735, 6.536, 22.324], [17.026, 3.252, 22.392], [16.614, 5.914, 22.375], [7.827, 1.584, 24.57], [10.647, 0.922, 24.57], [10.202, 3.571, 24.57], [9.756, 6.219, 24.57], [13.467, 0.26, 24.57], [13.021, 2.909, 24.57], [12.576, 5.557, 24.57], [12.13, 8.205, 24.57], [16.287, -0.402, 24.57], [15.841, 2.246, 24.57], [15.395, 4.895, 24.57], [11.093, -1.726, 24.57], [18.215, 4.233, 24.57], [13.913, -2.388, 24.57], [6.64, 0.591, 26.806], [9.46, -0.071, 26.806], [9.014, 2.578, 26.806], [8.569, 5.226, 26.806], [12.28, -0.733, 26.806], [11.834, 1.916, 26.806], [11.388, 4.564, 26.806], [10.943, 7.212, 26.806], [15.1, -1.395, 26.806], [14.654, 1.254, 26.806], [14.208, 3.902, 26.806], [13.763, 6.55, 26.806], [17.028, 3.24, 26.806], [16.582, 5.888, 26.806]]}, "structure_relaxed_by_DFT": {"cell_angstrom": [[8.905, -4.634, 0.0], [3.857, 9.269, 0.0], [0.0, 0.0, 32.306]], "elements": ["W", "W", "W", "W", "W", "W", "Si", "Si", "Si", "W", "W", "W", "W", "W", "W", "Si", "Si", "Si", "Si", "Si", "Si", "W", "W", "W", "W", "W", "W", "W", "W", "W", "W", "W", "W", "Si", "Si", "Si", "W", "W", "W", "W", "W", "W", "Si", "Si", "Si", "Si", "Si", "Si", "W", "W", "W", "W", "W", "W", "Si", "Si", "Si", "W", "W", "W", "W", "W", "W", "Si", "Si", "Si", "Si", "Si", "Si", "W", "W", "W", "W", "W", "W", "W", "W", "W", "W", "W", "W", "Si", "Si", "Si", "W", "W", "W", "W", "W", "W", "Si", "Si", "Si", "Si", "Si", "Si", "W", "W", "W", "W", "W", "W", "W", "W", "W", "W", "W", "W", "W", "W", "W", "W", "W", "W", "W", "W", "W", "W", "W", "W", "W", "W", "W", "W", "W", "W", "W", "W", "W", "W", "W", "W", "W", "W", "W", "W", "W", "W", "W", "W", "W", "W", "W", "W", "W", "W", "W", "W", "W", "W", "W", "W"], "positions_angstrom": [[1.682, 0.55, 17.887], [9.174, 0.694, 17.903], [7.6, 5.47, 17.94], [4.176, 1.557, 17.959], [2.824, 6.347, 17.908], [6.428, -2.858, 17.91], [2.459, 3.73, 17.913], [9.407, 3.429, 17.9], [4.024, -1.128, 18.042], [4.769, 4.173, 17.11], [11.87, 4.292, 17.241], [6.375, -0.101, 17.357], [9.006, -1.964, 17.249], [7.16, 2.683, 17.154], [5.571, 7.125, 17.228], [0.952, 0.398, 15.606], [8.247, 0.346, 15.654], [6.598, 5.059, 15.66], [5.319, 1.87, 15.688], [3.675, 6.594, 15.63], [7.125, -2.702, 15.623], [2.718, 2.318, 15.631], [9.978, 2.334, 15.612], [4.53, -2.261, 15.687], [1.938, 4.649, 15.621], [9.196, 4.666, 15.66], [3.538, -0.027, 15.68], [9.037, -1.946, 14.303], [7.33, 2.679, 14.359], [5.67, 7.284, 14.331], [4.587, 4.274, 14.334], [11.784, 4.277, 14.306], [6.253, -0.333, 14.356], [2.353, 3.479, 13.362], [9.552, 3.509, 13.367], [4.032, -1.149, 13.388], [4.473, 1.624, 13.313], [2.803, 6.25, 13.276], [6.159, -2.983, 13.284], [1.901, 0.672, 13.275], [9.118, 0.714, 13.288], [7.45, 5.333, 13.305], [6.797, 1.164, 12.307], [5.124, 5.79, 12.293], [8.484, -3.472, 12.289], [5.962, 3.474, 12.3], [4.278, 8.104, 12.292], [7.641, -1.146, 12.294], [9.972, -1.624, 11.274], [8.289, 3.01, 11.274], [6.606, 7.644, 11.274], [3.631, 3.941, 11.274], [10.854, 3.941, 11.274], [5.314, -0.693, 11.274], [3.19, 1.159, 11.167], [10.413, 1.159, 11.167], [8.73, 5.793, 11.167], [5.439, 1.975, 10.247], [3.756, 6.61, 10.247], [7.122, -2.659, 10.247], [0.942, 0.342, 10.247], [8.164, 0.342, 10.247], [6.482, 4.976, 10.247], [9.106, -1.939, 8.897], [7.423, 2.696, 8.897], [5.74, 7.33, 8.897], [4.497, 4.256, 8.897], [11.72, 4.256, 8.897], [6.18, -0.378, 8.897], [10.831, 0.008, 8.89], [9.148, 4.643, 8.89], [3.608, 0.008, 8.89], [2.773, 2.309, 8.89], [9.996, 2.309, 8.89], [8.313, 6.943, 8.89], [0.983, 0.357, 7.539], [8.205, 0.357, 7.539], [6.522, 4.992, 7.539], [5.398, 1.96, 7.539], [3.715, 6.595, 7.539], [7.081, -2.674, 7.539], [3.19, 1.159, 6.473], [10.413, 1.159, 6.473], [8.73, 5.794, 6.473], [3.63, 3.94, 6.581], [10.852, 3.94, 6.581], [5.313, -0.694, 6.581], [9.974, -1.622, 6.581], [8.291, 3.012, 6.581], [6.608, 7.646, 6.581], [5.96, 3.476, 5.501], [4.277, 8.11, 5.501], [7.643, -1.159, 5.501], [6.803, 1.159, 5.5], [5.12, 5.793, 5.5], [8.486, -3.476, 5.5], [7.814, 1.535, 20.05], [10.65, 0.854, 20.158], [10.34, 3.58, 20.106], [9.584, 6.162, 20.262], [13.491, 0.33, 19.88], [13.074, 2.983, 19.94], [12.507, 5.61, 19.901], [11.979, 8.185, 19.934], [16.281, -0.494, 20.137], [15.786, 2.248, 20.138], [15.531, 4.891, 20.184], [11.009, -1.835, 20.104], [18.229, 4.206, 20.052], [14.06, -2.283, 20.145], [6.651, 0.576, 22.29], [9.437, -0.106, 22.291], [9.043, 2.536, 22.284], [8.542, 5.191, 22.369], [12.287, -0.74, 22.255], [11.871, 1.9, 22.27], [11.41, 4.561, 22.291], [10.954, 7.202, 22.295], [15.11, -1.404, 22.333], [14.632, 1.237, 22.283], [14.186, 3.894, 22.295], [13.743, 6.516, 22.275], [17.023, 3.232, 22.33], [16.608, 5.893, 22.316], [7.831, 1.569, 24.521], [10.651, 0.907, 24.521], [10.205, 3.555, 24.521], [9.759, 6.203, 24.521], [13.47, 0.245, 24.521], [13.025, 2.893, 24.521], [12.579, 5.541, 24.521], [12.133, 8.189, 24.521], [16.29, -0.417, 24.521], [15.845, 2.231, 24.521], [15.399, 4.879, 24.521], [11.096, -1.742, 24.521], [18.219, 4.217, 24.521], [13.916, -2.404, 24.521], [6.644, 0.576, 26.756], [9.464, -0.086, 26.756], [9.018, 2.562, 26.756], [8.572, 5.21, 26.756], [12.283, -0.748, 26.756], [11.838, 1.9, 26.756], [11.392, 4.548, 26.756], [10.946, 7.196, 26.756], [15.103, -1.41, 26.756], [14.658, 1.238, 26.756], [14.212, 3.886, 26.756], [13.766, 6.534, 26.756], [17.032, 3.224, 26.756], [16.586, 5.872, 26.756]]}, "run_times": ["search of a film's placings with PET-MAD (152 atoms): 103 s on 16 vCPUs (AMD EPYC).", "r²SCAN+rVV10 relaxation of a slab, 5 runs (56 to 152 atoms): 58 to 886 s each on 16 vCPUs (AMD EPYC, Intel Xeon)."]}